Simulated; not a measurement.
{"formula": "Hf4GaSnC2", "space_group": "P-6m2", "property": "relaxed structure and formation energy", "method": {"name": "r²SCAN", "program": "dft", "known_error": "On alloys and other crystals with few anions or none in our tests, it missed measured formation enthalpies by 0.05 eV per atom and volumes by 1.5% on average. Its competing phases and elements may have used any of our builds. Put on one zero, their energies agreed within 0.13 meV per atom in nine of ten, but about one magnetic run in fifty ended in another state."}, "notes": ["A learned potential took the relaxation's first steps, and DFT finished it. No distortion of lower symmetry was looked for, except any that an order of spins or orbitals brings, so the crystal may be unstable against one.", "The values with spin–orbit coupling rest on a further run, with no atom moved. All the others leave it out.", "The hull is built from a list of measured and predicted phases of these elements, in the same method. Most of those were relaxed by a learned potential and then loosely by DFT, which in a few left the potential's cell as it was.", "In our tests the cohesive energies of 22 transition metals missed by 0.4 eV per atom on average, and a compound carries its elements' errors in proportion.", "The states at the Fermi level are averaged over about 0.1 eV.", "A label such as Hf1 counts that element's sites, in the structure's order.", "Our list of phases has no other structure of this formula, so none was compared.", "r²SCAN puts grey tin, the reference for Sn, about 0.1 eV per atom too far below white tin, the metal (against the real difference in Mehl et al., arXiv:2010.07168). So a metal's formation energy can be about 0.1 eV too high for each Sn atom, as our fit to measured intermetallics also finds, with a wide scatter. That changes its energy above the hull only where elemental Sn is a competing phase."], "structure": {"cell": {"a": 3.308, "c": 14.142}, "sites": [["Hf", "2g", 0, 0, 0.3309], ["Hf", "2h", "1/3", "2/3", 0.1566], ["Ga", "1a", 0, 0, 0], ["Sn", "1d", "1/3", "2/3", 0.5], ["C", "2i", "2/3", "1/3", 0.244]], "relaxed_in": "r²SCAN", "before_relaxation": {"source": "a calculated one from the Open Quantum Materials Database", "space_group": "P-6m2", "cell": {"a": 3.315, "c": 14.249}, "sites": [["Hf", "2g", 0, 0, 0.331], ["Hf", "2h", "1/3", "2/3", 0.1581], ["Ga", "1a", 0, 0, 0], ["Sn", "1d", "1/3", "2/3", 0.5], ["C", "2i", "2/3", "1/3", 0.2448]]}}, "values": {"formation_energy_eV_per_atom": -0.845, "energy_above_hull_meV_per_atom": 17, "cohesive_energy_eV_per_atom": 6.69, "band_gap_eV": 0.0, "states_at_fermi_level_per_eV_per_atom": 0.26, "unenhanced_sommerfeld_coefficient_mJ_per_K2_per_mol_of_atoms": 0.61, "density_g_per_cm3": 11.48, "volume_Å3_per_atom": 16.75, "magnetic_order": "none", "formation_energy_with_spin_orbit_eV_per_atom": -0.846, "band_gap_with_spin_orbit_eV": 0.0, "states_at_fermi_level_with_spin_orbit_per_eV_per_atom": 0.27, "dimensions_of_bonding": 3, "is_polar": false, "nearest_neighbours_Å": {"Hf–C": 2.27, "Hf–Ga": 2.92, "Hf–Sn": 3.06}, "neighbours": {"Hf1": "3 C at 2.27 Å, 3 Sn at 3.06 Å and 9 Hf (3 at 3.12 and 6 at 3.31 Å)", "Hf2": "3 C at 2.28 Å, 3 Ga at 2.92 Å and 9 Hf (3 at 3.12 and 6 at 3.31 Å)", "Ga": "6 Hf at 2.92 Å and 6 Ga at 3.31 Å [anticuboctahedron]", "Sn": "6 Hf at 3.06 Å and 6 Sn at 3.31 Å [anticuboctahedron]", "C": "6 Hf (3 at 2.27 and 3 at 2.28 Å) [CHf₆ octahedron, angles 87 to 94°]"}, "lowest_mixture_of_other_formulas": [{"formula": "Hf3SnC2", "space_group": "P6_3/mmc", "share_of_atoms": 0.75, "formation_energy_eV_per_atom": -0.948, "structure_is_by_analogy": true}, {"formula": "HfGa", "space_group": "I4_1/amd", "share_of_atoms": 0.25, "formation_energy_eV_per_atom": -0.604, "structure_is_by_analogy": true}], "energy_above_that_mixture_meV_per_atom": 17}, "notes_on_the_results": {"notes": ["Through its 3 C, each Hf shares edges with 3 Hf, and corners with 9 Hf (Hf–C–Hf 93 to 180°). That count leaves out Ga and Sn.", "The formation energy is relative to hcp Hf, α-Ga, grey Sn and graphite.", "The HfGa in the mixture lies 29 meV per atom below a measured form, which is in space group Pbcm (COD 1522450).", "No lower state came from starting with parallel spins."]}, "run_times": {"relaxation_and_ground_state": ["The learned potential PET-MAD, first guess at the structure, which DFT may not use (8 atoms): 13 s on 4 vCPUs (AMD EPYC).", "r²SCAN single point, 5 runs (8 atoms): from 10 s (363 k-points, light settings) to 26 s (900 k-points) on 4 vCPUs (AMD EPYC), summing to 92 s.", "r²SCAN relaxation (8 atoms, 363 k-points, 4 steps): 20 s on 4 vCPUs (AMD EPYC).", "r²SCAN single point with band energies (8 atoms, 432 k-points, bands at 150 k-points): 35 s on 4 vCPUs (AMD EPYC).", "r²SCAN single point with density of states (8 atoms, 162 k-points, 1,296-point k-mesh for the density of states): 22 s on 4 vCPUs (AMD EPYC).", "r²SCAN+SOC single point with density of states (8 atoms, 162 k-points, 1,296-point k-mesh for the density of states): 23 s on 16 vCPUs (AMD EPYC).", "Together these used 18 vCPU-minutes."]}}